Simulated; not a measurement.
{"formula": "Na3VO3S", "space_group": "R3c", "property": "lattice thermal conductivity", "of": {"temperature_K": 300}, "method": {"name": "the phonons' Boltzmann equation with three-phonon, four-phonon and isotope scattering, and wave-like tunnelling between branches, on forces from r²SCAN", "program": "The DFT code, phono3py 4.13 and FourPhonon 1.3, with our own scripts for the force constants", "known_error": "In our test of r²SCAN near 300 K on 7 crystals with such strongly damped phonons, it was typically a factor of 1.4 from the measured value, and mostly too low."}, "notes": ["The crystal is taken as perfectly ordered, and any mixing of its elements on one kind of site, as in a solid solution, would usually lower the conductivity, and greatly if their masses differ widely.", "The conductivity is a mean over directions, for the perfect lattice as it is at 0 K, whether or not that survives to this temperature.", "The force constants were fitted to the forces in 86 randomly displaced supercells, with Born charges found by perturbation theory with r²SCAN.", "The strongest bonds set the cubic forces' share, which says little of a loosely held atom.", "The carriers' medians are weighted by the heat that each mode carries, and that of the free path needn't be the product of the other two. These medians follow whichever modes still carry the heat, so more scattering can raise them.", "Branches are counted from the lowest at each wavevector.", "The phonons' mesh has 375 wavevectors, and a listed mode's share of the heat is that of all its equivalent wavevectors together. The modes nearest Γ also stand for the longer waves that the mesh misses, so their shares, and those of the lowest frequencies, depend on the mesh. The four-phonon rates are sampled at random, so the lifetime and share of a mode that is scattered mostly that way can be far off.", "Tunnelling between branches is in the conductivity, and is left out of the shares of the heat and of the medians.", "Wavevectors q are in the reciprocal axes of the conventional cell.", "The remaining notes are on the crystal's structure and ground state.", "In a chromate or an alkali metal's vanadate, the gap in r²SCAN can be too wide, as four were by 15 to 23% in our tests."], "caution": "Some of these results are doubtful; see the notes after them.", "structure": {"cell": {"a": 8.51, "c": 12.164}, "sites": [["Na", "18b", -0.0003, 0.309, 0], ["V", "6a", 0, 0, 0.2176], ["O", "18b", 0.0002, 0.1888, 0.1742], ["S", "6a", 0, 0, 0.4009]], "relaxed_in": "r²SCAN", "starting_structure": "a calculated one from the Materials Project"}, "values": {"conductivity_W_per_m_K": 1.2, "conductivity_by_axis_W_per_m_K": {"a": 1.1, "b": 1.1, "c": 1.4}, "isotopically_pure_conductivity_W_per_m_K": 1.2, "conductivity_in_100_nm_grains_W_per_m_K": 1.1, "conductivity_by_axis_within_one_100_nm_grain_W_per_m_K": {"a": 1.0, "b": 1.0, "c": 1.2}, "frequency_below_which_heat_is_carried_in_100_nm_grains_cm-1": {"50%": 55, "90%": 207}, "percent_of_heat_by_the_lowest_three_branches_in_100_nm_grains": 75, "lattice_thermal_diffusivity_mm2_per_s": 0.56, "isochoric_heat_capacity_MJ_per_m3_K": 2.15, "heat_carriers": {"median_free_path_nm": 7.8, "median_speed_km_per_s": 2.5, "median_lifetime_ps": 2.6, "percent_of_heat_capacity_that_carries_half_the_heat": 0.86}, "frequency_below_which_heat_is_carried_cm-1": {"50%": 49, "90%": 188}, "percent_of_heat_by_frequency_cm-1": {"0 to 50": 51, "50 to 100": 30, "100 to 150": 8, "150 to 200": 3, "200 to 250": 2, "250 to 300": 0, "300 to 350": 0, "350 to 400": 1, "400 to 450": 0, "450 to 500": 4, "over 500": 2}, "percent_of_heat_by_branch": {"1": 24, "2": 32, "3": 22, "4": 2, "5": 1, "6": 1, "7 to 48": 19}, "modes_that_carry_the_most_heat": [{"branch": 2, "at": "q = (1/5, 0, 0)", "equivalent_wavevectors": 6, "frequency_cm-1": 27, "speed_km_per_s": 3.1, "lifetime_ps": 8.6, "percent_of_heat": 5.6}, {"branch": 3, "at": "q = (1/5, 0, 0)", "equivalent_wavevectors": 6, "frequency_cm-1": 42, "speed_km_per_s": 4.6, "lifetime_ps": 3.1, "percent_of_heat": 4.3}, {"branch": 3, "at": "q = (0, 0, 1/5)", "equivalent_wavevectors": 2, "frequency_cm-1": 29, "speed_km_per_s": 5.1, "lifetime_ps": 13, "percent_of_heat": 4.0}, {"branch": 3, "at": "q = (1/5, 0, 1/5)", "equivalent_wavevectors": 6, "frequency_cm-1": 55, "speed_km_per_s": 4.8, "lifetime_ps": 3.2, "percent_of_heat": 3.9}, {"branch": 2, "at": "q = (1/5, 0, 1/5)", "equivalent_wavevectors": 6, "frequency_cm-1": 25, "speed_km_per_s": 2.4, "lifetime_ps": 9.4, "percent_of_heat": 2.9}, {"branch": 1, "at": "q = (1/5, 0, 0)", "equivalent_wavevectors": 6, "frequency_cm-1": 22, "speed_km_per_s": 2.5, "lifetime_ps": 6.8, "percent_of_heat": 2.9}, {"branch": 1, "at": "q = (0, 1/5, 1/5)", "equivalent_wavevectors": 6, "frequency_cm-1": 28, "speed_km_per_s": 3.0, "lifetime_ps": 5.7, "percent_of_heat": 2.7}, {"branch": 2, "at": "q = (0, 1/5, 1/5)", "equivalent_wavevectors": 6, "frequency_cm-1": 30, "speed_km_per_s": 2.8, "lifetime_ps": 6.2, "percent_of_heat": 2.6}], "heat_capacity_weighted_anharmonic_linewidth_percent_of_frequency": 6.4, "cubic_forces_at_classical_thermal_displacements_percent_of_harmonic": 18, "four_phonon_percent_of_heat_carrying_phonons_scattering": 23, "tunnelling_percent_of_conductivity": 32}, "ground_state": {"method": "r²SCAN", "program": "dft", "energy_above_hull_meV_per_atom": 0, "magnetic_order": "none"}, "notes_on_the_results": {"notes": ["The conductivity would be 30% higher without four-phonon scattering, and unchanged in the relaxation-time approximation.", "Our own correction for the longest sound waves, which phono3py's mesh samples poorly, gives 10% of the conductivity.", "The grains' walls are taken to scatter every phonon. The conductivity in grains includes 0.38 W/(m K) of tunnelling, which was calculated again with the walls' scattering added to the modes' widths. The values by axis within one grain include tunnelling.", "Tunnelling isn't calculated again for the mean values without four-phonon scattering and with one isotope of each element, but is held at 0.38 W/(m K).", "By the fitted force constants, the lowest optical mode at Γ is 89 cm⁻¹, with 31% of its kinetic energy on V, 29% on O, 24% on Na and 17% on S; and the lowest mode of the waves that double the cell, at q = (1/2, 0, 1/2), is 53 cm⁻¹, with 33% of its kinetic energy on Na, 26% on V, 23% on O and 17% on S. A mode can be low because its atoms are heavy, so these shares needn't show which atom is held most loosely.", "At 300 K its phonons are strongly damped. Heat then also shifts their frequencies, which is left out, and can change the value by a third or more.", "A separate calculation of its harmonic spectrum, by frozen waves, found no imaginary mode at its own wavevectors."]}, "run_times": {"this_property": ["Drawing of randomly displaced supercells: 3 s on 4 vCPUs (Intel Xeon).", "r²SCAN single point, 78 runs: from 5 s (48 atoms, 2×2×2 k-mesh) to 15 s (80 atoms, 2×2×2 k-mesh) on 16 vCPUs (AMD EPYC), summing to 12 min.", "r²SCAN single point, 12 runs: from 13 s (48 atoms, 4 k-points) to 19 s (80 atoms, 2 k-points) on 4 vCPUs (AMD EPYC), summing to 3.3 min.", "r²SCAN DFPT permittivity and Born charges with their ground state (16 atoms, 50 k-points, further k-points of its own for the field's response): 11 s on 16 vCPUs (AMD EPYC).", "phono3py and FourPhonon, phonon Boltzmann transport with three-phonon scattering and randomly sampled four-phonon processes, after a fit of force constants to given forces (16 atoms, 375 three-phonon q-points): 3.5 min on 16 vCPUs (Intel Xeon).", "Together these used 4.5 vCPU-hours."]}}